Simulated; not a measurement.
{"series": "added X (10.2 per nm², or 3/2 for each (1×1) cell of the unreconstructed face), on bare Si(100), with buckled dimers (p(2×2))", "what_changes": "the halogen X", "about": "These values are gathered from the members' own records, and the series may have further members that aren't given here. A pair of members is compared in the methods that have both. The methods disagree on it if two put it in opposite orders, each by more than any stated margin, and it's otherwise too close to tell if one is within that margin. Signs are counted likewise. A percentage is null where the mean size is within the margin. Agreement between methods doesn't show that they're right.", "quantities": [{"quantity": "the mean energy of 1/2 X₂(g) → X(surface), in eV", "methods_and_checks": ["r²SCAN+rVV10, on the lowest structures that a search on learned potentials and DFT's relaxations found. A mean or a change counts from the starting surface. RPBE, rev-vdW-DF2 and HSE06 are single points on the r²SCAN+rVV10 structures and lattice, and of those only rev-vdW-DF2 has dispersion. The cell keeps the untreated lattice, so a modified layer can be strained. Energies have no zero-point, thermal or spin–orbit terms, and none is a barrier. Against measurements, r²SCAN+rVV10 overbound atoms on metals by a mean 12% of their bonds (28% for halogens), where RPBE erred by 5%, and its shifts of levels were off by 38%. Both missed our marks. No binding energy was checked on a semiconductor."], "members": [{"member": "F", "note": "Back bonds broken in the cell: 2. Added atoms that lie beneath a neighbour: 0. Atoms other than H, N, O, S and halogens that lie over 1.2 Å from the starting places that they best match: 2 Si (up to 1.3 Å).", "r²SCAN+rVV10": -4.68, "RPBE": -4.13, "rev-vdW-DF2": -4.4, "HSE06": -4.54}, {"member": "Cl", "note": "Back bonds broken in the cell: 5. Added atoms that lie beneath a neighbour: 0. Atoms other than H, N, O, S and halogens that lie over 1.2 Å from the starting places that they best match: 2 Si (up to 6.0 Å; 1 lifted by over 1.5 Å, and at most 3.4). New bonds among the surface's own atoms: 3 Si–Si.", "r²SCAN+rVV10": -2.38, "RPBE": -1.88, "rev-vdW-DF2": -2.18, "HSE06": -2.16}, {"member": "Br", "note": "Back bonds broken in the cell: 5. Added atoms that lie beneath a neighbour: 0. Atoms other than H, N, O, S and halogens that lie over 1.2 Å from the starting places that they best match: 2 Si (up to 6.1 Å; 1 lifted by over 1.5 Å, and at most 3.6). New bonds among the surface's own atoms: 3 Si–Si.", "r²SCAN+rVV10": -1.93, "RPBE": -1.36, "rev-vdW-DF2": -1.75, "HSE06": -1.68}, {"member": "I", "note": "Back bonds broken in the cell: 6. Added atoms that lie beneath a neighbour: 0. Atoms other than H, N, O, S and halogens that lie over 1.2 Å from the starting places that they best match: 2 Si (up to 5.1 Å; 2 lifted by over 1.5 Å, and at most 3.6). New bonds among the surface's own atoms: 4 Si–Si.", "r²SCAN+rVV10": -1.32, "RPBE": -0.75, "rev-vdW-DF2": -1.19, "HSE06": -1.04}], "agreement": {"margin": 0.03, "all methods": {"on_each_member's_sign": {"agree": 4, "disagree": 0}, "on_each_pair's_order": {"agree": 6, "disagree": 0}}, "RPBE against r²SCAN+rVV10": {"on_each_member's_sign": {"agree": 4, "disagree": 0}, "on_each_pair's_order": {"agree": 6, "disagree": 0}, "mean_difference": 0.547, "mean_absolute_difference_as_percent_of_the_mean_size": 21.2, "mean_absolute_difference_in_changes_between_members_as_percent_of_their_mean_size": 2.2}, "rev-vdW-DF2 against r²SCAN+rVV10": {"on_each_member's_sign": {"agree": 4, "disagree": 0}, "on_each_pair's_order": {"agree": 6, "disagree": 0}, "mean_difference": 0.197, "mean_absolute_difference_as_percent_of_the_mean_size": 7.7, "mean_absolute_difference_in_changes_between_members_as_percent_of_their_mean_size": 4.5}, "HSE06 against r²SCAN+rVV10": {"on_each_member's_sign": {"agree": 4, "disagree": 0}, "on_each_pair's_order": {"agree": 6, "disagree": 0}, "mean_difference": 0.222, "mean_absolute_difference_as_percent_of_the_mean_size": 8.6, "mean_absolute_difference_in_changes_between_members_as_percent_of_their_mean_size": 4.3}}}, {"quantity": "the rise of the vacuum level over the slab's inside, in eV", "methods_and_checks": ["r²SCAN+rVV10, on the lowest structures that a search on learned potentials and DFT's relaxations found. A mean or a change counts from the starting surface. RPBE, rev-vdW-DF2 and HSE06 are single points on the r²SCAN+rVV10 structures and lattice, and of those only rev-vdW-DF2 has dispersion. The cell keeps the untreated lattice, so a modified layer can be strained. Energies have no zero-point, thermal or spin–orbit terms, and none is a barrier. Against measurements, r²SCAN+rVV10 overbound atoms on metals by a mean 12% of their bonds (28% for halogens), where RPBE erred by 5%, and its shifts of levels were off by 38%. Both missed our marks. No binding energy was checked on a semiconductor. A rebuilt layer's shift of levels depends on the structure that its search ended in, which all the methods share. In 76 such layers a second search moved it by a mean 22% (0.24 eV) in r²SCAN+rVV10, and by up to 2 eV, with a change of sign. It moved 78 plain overlayers' shifts by a mean 4%, and seven of those by 0.05 to 0.5 eV."], "members": [{"member": "F", "r²SCAN+rVV10": 1.25, "RPBE": 1.23, "rev-vdW-DF2": 1.29, "HSE06": 1.41}, {"member": "Cl", "r²SCAN+rVV10": 0.72, "RPBE": 0.73, "rev-vdW-DF2": 0.76, "HSE06": 0.83}, {"member": "Br", "r²SCAN+rVV10": 0.53, "RPBE": 0.49, "rev-vdW-DF2": 0.54, "HSE06": 0.62}, {"member": "I", "r²SCAN+rVV10": 0.21, "RPBE": 0.2, "rev-vdW-DF2": 0.25, "HSE06": 0.26}], "agreement": {"margin": 0.03, "all methods": {"on_each_member's_sign": {"agree": 4, "disagree": 0}, "on_each_pair's_order": {"agree": 6, "disagree": 0}}, "RPBE against r²SCAN+rVV10": {"on_each_member's_sign": {"agree": 4, "disagree": 0}, "on_each_pair's_order": {"agree": 6, "disagree": 0}, "mean_difference": -0.015, "mean_absolute_difference_as_percent_of_the_mean_size": 3.0, "mean_absolute_difference_in_changes_between_members_as_percent_of_their_mean_size": 4.8}, "rev-vdW-DF2 against r²SCAN+rVV10": {"on_each_member's_sign": {"agree": 4, "disagree": 0}, "on_each_pair's_order": {"agree": 6, "disagree": 0}, "mean_difference": 0.0325, "mean_absolute_difference_as_percent_of_the_mean_size": 4.8, "mean_absolute_difference_in_changes_between_members_as_percent_of_their_mean_size": 2.7}, "HSE06 against r²SCAN+rVV10": {"on_each_member's_sign": {"agree": 4, "disagree": 0}, "on_each_pair's_order": {"agree": 6, "disagree": 0}, "mean_difference": 0.102, "mean_absolute_difference_as_percent_of_the_mean_size": 15.1, "mean_absolute_difference_in_changes_between_members_as_percent_of_their_mean_size": 10.6}}}, {"quantity": "the energy to take off SiX₂(g), in eV", "methods_and_checks": ["r²SCAN+rVV10. Each value is one local removal from the lowest structure that a search found, with ligands from within 5 Å. What stays behind was only relaxed, so a value is an upper bound, and can jump by several eV between members with the atom that was within reach and how well its hole heals. All the methods share those structures, so their agreement doesn't make such a jump a trend in etching. None has been checked against a measurement. RPBE, rev-vdW-DF2 and HSE06 are single points on the r²SCAN+rVV10 structures and lattice, and of those only rev-vdW-DF2 has dispersion. The cell keeps the untreated lattice, so a modified layer can be strained. Energies have no zero-point, thermal or spin–orbit terms, and none is a barrier."], "members": [{"member": "F", "note": "Bonds cut: 2 Si–Si. It had 2 of its 2 ligands already.", "r²SCAN+rVV10": 3.21, "RPBE": 1.79, "rev-vdW-DF2": 2.52, "HSE06": 2.77}, {"member": "Cl", "note": "Bonds cut: 1 Si–Si and 1 Si–Cl. It had 2 of its 2 ligands already.", "r²SCAN+rVV10": 1.9, "RPBE": 0.87, "rev-vdW-DF2": 1.57, "HSE06": 1.4}, {"member": "Br", "note": "Bonds cut: 1 Si–Si and 1 Si–Br. It had 2 of its 2 ligands already.", "r²SCAN+rVV10": 1.62, "RPBE": 0.47, "rev-vdW-DF2": 1.32, "HSE06": 1.06}, {"member": "I", "note": "Bonds cut: 1 Si–Si and 1 Si–I. It had 2 of its 2 ligands already.", "r²SCAN+rVV10": 1.24, "RPBE": -0.22, "rev-vdW-DF2": 1.02, "HSE06": 0.5}], "agreement": {"margin": 0.03, "all methods": {"on_each_member's_sign": {"agree": 3, "disagree": 1}, "on_each_pair's_order": {"agree": 6, "disagree": 0}}, "RPBE against r²SCAN+rVV10": {"on_each_member's_sign": {"agree": 3, "disagree": 1}, "on_each_pair's_order": {"agree": 6, "disagree": 0}, "mean_difference": -1.26, "mean_absolute_difference_as_percent_of_the_mean_size": 63.5, "mean_absolute_difference_in_changes_between_members_as_percent_of_their_mean_size": 25.2}, "rev-vdW-DF2 against r²SCAN+rVV10": {"on_each_member's_sign": {"agree": 4, "disagree": 0}, "on_each_pair's_order": {"agree": 6, "disagree": 0}, "mean_difference": -0.385, "mean_absolute_difference_as_percent_of_the_mean_size": 19.3, "mean_absolute_difference_in_changes_between_members_as_percent_of_their_mean_size": 23.3}, "HSE06 against r²SCAN+rVV10": {"on_each_member's_sign": {"agree": 4, "disagree": 0}, "on_each_pair's_order": {"agree": 6, "disagree": 0}, "mean_difference": -0.56, "mean_absolute_difference_as_percent_of_the_mean_size": 28.1, "mean_absolute_difference_in_changes_between_members_as_percent_of_their_mean_size": 15.5}}}, {"quantity": "the energy to take off SiX₄(g), in eV", "methods_and_checks": ["r²SCAN+rVV10. Each value is one local removal from the lowest structure that a search found, with ligands from within 5 Å. What stays behind was only relaxed, so a value is an upper bound, and can jump by several eV between members with the atom that was within reach and how well its hole heals. All the methods share those structures, so their agreement doesn't make such a jump a trend in etching. None has been checked against a measurement. RPBE, rev-vdW-DF2 and HSE06 are single points on the r²SCAN+rVV10 structures and lattice, and of those only rev-vdW-DF2 has dispersion. The cell keeps the untreated lattice, so a modified layer can be strained. Energies have no zero-point, thermal or spin–orbit terms, and none is a barrier."], "members": [{"member": "F", "note": "Bonds cut: 2 Si–Si and 2 Si–F. It had 2 of its 4 ligands, and took 2 from other atoms. With the rest in its lowest known form it would be 1.61 eV in r²SCAN+rVV10. Its own record lists a doubt.", "r²SCAN+rVV10": 3.2, "RPBE": 1.65, "rev-vdW-DF2": 2.65, "HSE06": 2.75}, {"member": "Cl", "note": "Bonds cut: 1 Si–Si and 1 Si–Cl. It had 3 of its 4 ligands, and took 1 from other atoms. With the rest in its lowest known form it would be 0.38 eV in r²SCAN+rVV10.", "r²SCAN+rVV10": 1.07, "RPBE": -0.39, "rev-vdW-DF2": 0.92, "HSE06": 0.32}, {"member": "Br", "note": "Bonds cut: 1 Si–Si and 3 Si–Br. It had 3 of its 4 ligands, but by the net change it left 1 of those behind, and took 2 from other atoms. With the rest in its lowest known form it would be 0.03 eV in r²SCAN+rVV10.", "r²SCAN+rVV10": 1.42, "RPBE": -0.8, "rev-vdW-DF2": 1.23, "HSE06": 0.42}, {"member": "I", "note": "Bonds cut: 1 Si–Si and 1 Si–I. It had 3 of its 4 ligands, and took 1 from other atoms. With the rest in its lowest known form it would be -0.88 eV in r²SCAN+rVV10.", "r²SCAN+rVV10": 1.37, "RPBE": -0.66, "rev-vdW-DF2": 1.36, "HSE06": 0.36}], "agreement": {"margin": 0.03, "all methods": {"on_each_member's_sign": {"agree": 1, "disagree": 3}, "on_each_pair's_order": {"agree": 3, "disagree": 3}}, "RPBE against r²SCAN+rVV10": {"on_each_member's_sign": {"agree": 1, "disagree": 3}, "on_each_pair's_order": {"agree": 3, "disagree": 3}, "mean_difference": -1.81, "mean_absolute_difference_as_percent_of_the_mean_size": 102.8, "mean_absolute_difference_in_changes_between_members_as_percent_of_their_mean_size": 42.9}, "rev-vdW-DF2 against r²SCAN+rVV10": {"on_each_member's_sign": {"agree": 4, "disagree": 0}, "on_each_pair's_order": {"agree": 5, "disagree": 1}, "mean_difference": -0.225, "mean_absolute_difference_as_percent_of_the_mean_size": 12.7, "mean_absolute_difference_in_changes_between_members_as_percent_of_their_mean_size": 25.8}, "HSE06 against r²SCAN+rVV10": {"on_each_member's_sign": {"agree": 4, "disagree": 0}, "on_each_pair's_order": {"agree": 6, "disagree": 0}, "mean_difference": -0.803, "mean_absolute_difference_as_percent_of_the_mean_size": 45.5, "mean_absolute_difference_in_changes_between_members_as_percent_of_their_mean_size": 30.0}}}, {"quantity": "the energy to take off SiX₃(g), in eV", "methods_and_checks": ["r²SCAN+rVV10. Each value is one local removal from the lowest structure that a search found, with ligands from within 5 Å. What stays behind was only relaxed, so a value is an upper bound, and can jump by several eV between members with the atom that was within reach and how well its hole heals. All the methods share those structures, so their agreement doesn't make such a jump a trend in etching. None has been checked against a measurement. RPBE, rev-vdW-DF2 and HSE06 are single points on the r²SCAN+rVV10 structures and lattice, and of those only rev-vdW-DF2 has dispersion. The cell keeps the untreated lattice, so a modified layer can be strained. Energies have no zero-point, thermal or spin–orbit terms, and none is a barrier."], "members": [{"member": "Cl", "note": "Bonds cut: 1 Si–Si and 4 Si–Cl. It had 3 of its 3 ligands, but by the net change it left 2 of those behind, and took 2 from other atoms.", "r²SCAN+rVV10": 2.72, "RPBE": 1.52, "rev-vdW-DF2": 2.67, "HSE06": 2.21}, {"member": "Br", "note": "Bonds cut: 1 Si–Si. It had 3 of its 3 ligands already.", "r²SCAN+rVV10": 2.44, "RPBE": 1.08, "rev-vdW-DF2": 2.37, "HSE06": 1.84}, {"member": "I", "note": "Bonds cut: 1 Si–Si and 2 Si–I. It had 3 of its 3 ligands, but by the net change it left 1 of those behind, and took 1 from other atoms.", "r²SCAN+rVV10": 1.49, "RPBE": -0.35, "rev-vdW-DF2": 1.58, "HSE06": 0.61}], "agreement": {"margin": 0.03, "all methods": {"on_each_member's_sign": {"agree": 2, "disagree": 1}, "on_each_pair's_order": {"agree": 3, "disagree": 0}}, "RPBE against r²SCAN+rVV10": {"on_each_member's_sign": {"agree": 2, "disagree": 1}, "on_each_pair's_order": {"agree": 3, "disagree": 0}, "mean_difference": -1.47, "mean_absolute_difference_as_percent_of_the_mean_size": 66.2, "mean_absolute_difference_in_changes_between_members_as_percent_of_their_mean_size": 52.0}, "rev-vdW-DF2 against r²SCAN+rVV10": {"on_each_member's_sign": {"agree": 3, "disagree": 0}, "on_each_pair's_order": {"agree": 3, "disagree": 0}, "mean_difference": -0.01, "mean_absolute_difference_as_percent_of_the_mean_size": 3.2, "mean_absolute_difference_in_changes_between_members_as_percent_of_their_mean_size": 13.0}, "HSE06 against r²SCAN+rVV10": {"on_each_member's_sign": {"agree": 3, "disagree": 0}, "on_each_pair's_order": {"agree": 3, "disagree": 0}, "mean_difference": -0.663, "mean_absolute_difference_as_percent_of_the_mean_size": 29.9, "mean_absolute_difference_in_changes_between_members_as_percent_of_their_mean_size": 30.1}}}]}